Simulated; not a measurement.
{"formula": "Nb3Sn", "space_group": "Pm-3n", "property": "phonon-limited electrical resistivity", "method": {"name": "An attempt at harmonic phonons and their coupling to the electrons by linear response in r²SCAN, without spin–orbit coupling, and then at the Boltzmann equation, whose result our own script scales to the converged plasma energy", "program": "dft", "known_error": "In our tests it gave 0.35 to 1.6 times the measured resistivities of 37 compounds, and typically 0.85 times."}, "notes": ["The DFT code relaxed the crystal again in r²SCAN, where its volume is the same. Linear response gave its harmonic phonons and their coupling to the electrons, on a mesh that stands for a supercell 16 Å wide. The electrons' smearing of 0.4 eV, with which the phonons were calculated, can hide a weak charge-density wave. For the sums over the Fermi surface, the phonons and their coupling were interpolated onto a much denser mesh."], "caution": "Some of these results are doubtful; see the notes after them.", "structure": {"cell": {"a": 5.304}, "sites": [["Nb", "6c", 0.25, 0, 0.5], ["Sn", "2a", 0, 0, 0]], "relaxed_in": "r²SCAN", "starting_structure": "a measured one from the Crystallography Open Database"}, "values": {"resistivity_300K_microohm_cm": null}, "ground_state": {"method": "r²SCAN", "program": "dft", "energy_above_hull_meV_per_atom": 0, "magnetic_order": "ferromagnetic", "kind_of_order_is_decided_in_this_method": false}, "notes_on_the_results": {"notes": ["No value is given. The ground state has moments, which a run in PBEsol didn't keep, and this calculation is of the crystal without them.", "Its electrons' mean free path would be only a few atomic spacings, where the Boltzmann equation fails. The run's numbers follow all the same. They may be far off.", "By the Boltzmann equation, phonons give a perfect crystal 217 μΩ cm at 300 K.", "Carriers, in r²SCAN: a plasma energy of 3.74 eV, 2.23 states per eV per atom at the Fermi level, and a root mean square speed of 0.21 × 10⁶ m/s. The density of states is averaged over much less than 0.1 eV, and a mean over that range differs from it.", "Scattering: λ = 2.94, and λ_tr = 3.08 with each collision counted by how much it turns the current. Half of λ_tr comes from phonons under 15.0 meV. The lifetime, by Drude's formula, is 1.61 fs.", "In μΩ cm, the resistivity is 1207 λ_tr over the square of the plasma energy in eV, times 0.97 for how fully 300 K excites the phonons, and times 0.84 for the rest: the current favours the states that scatter least, and the bands change within kT of the Fermi level. With only the temperature and the phonons' excitation changed, as in Ziman's formula, it rises by 0.353% per K at 300 K, and falls to 38.7 μΩ cm at 77 K, where that formula errs high. Half of the resistivity at 77 K comes from phonons under 12.3 meV.", "The mean free path, weighted by the current, is 0.509 nm. That is so short that a real crystal's resistivity would begin to saturate, below this value. A square wire 8 nm wide along an edge of the cubic cell would have 226 μΩ cm, if its walls scatter every electron diffusely. Wires in other directions may differ: in our two tests on cubic metals, they gave up to 7% more in NiAl, and about twice as much in ReO₃.", "By Drude's formula, the resistivity is scaled from the plasma energy on the Fermi surface's mesh to the converged one. The mean free path isn't scaled, and its change with the mesh isn't given. With an eighth of the points on the mesh for the Fermi surface, the resistivity comes out 3% lower, and the wire's differs by 5%. The full mesh's density of states is within 3% of the converged one. The phonons' own mesh wasn't refined. The phonons were calculated directly at none of the wavevectors that would double the primitive cell, so an instability there could be missed.", "Its λ is over 1.3, and one so large is often overstated. In our test, three compounds with one got about two to four times the λ that measurements give. The resistivity rises with λ. The Fermi level lies on a narrow peak, where the density of states is 80% above its mean over about 0.2 eV either way. The smeared phonons don't feel that peak, and scattering would wash it out, so λ may be too high. Spin fluctuations are left out, and if they are strong here they would add to the resistivity.", "The remaining notes are on the crystal's structure and ground state.", "The magnetic order is undecided, since the lowest states are too close to rank with confidence. DFT often gives a metal weak moments that the real one lacks, so this one's may not be real."]}, "run_times": {"this_property": ["r²SCAN single point, 2 runs (8 atoms): 3 s (54 k-points) and 9 s (686 k-points) on 4 vCPUs.", "r²SCAN relaxation (8 atoms, 256 k-points, 2 steps): 4 s on 4 vCPUs (AMD EPYC 9R45).", "r²SCAN DFPT electron–phonon coupling with its ground state, Boltzmann resistivity and Eliashberg equations (8 atoms, 6×6×6 k-mesh, 3×3×3 q-mesh, 16×16×16 fine k- and q-mesh): 29 min on 60 vCPUs (Intel Xeon).", "Together these used 29 vCPU-hours."]}}